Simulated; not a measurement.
{"step": "CFO* → CF* + O*", "covered_by": "O*, 10 in the cell, or 9.8 a nm²", "face": "Ru(0001)", "about": "Part of a network of reactions for the thermal atomic layer deposition of Ru on itself. The slab was cut from the crystal at rev-vdW-DF2's lattice (a = 2.711, c = 4.276 Å), and is 6.4 Å thick, with its lowest 50% of atoms held. In rev-vdW-DF2's tests of this slab with Cl, CO and an adatom, a finer k-mesh than the energies' moved an energy of adsorption by up to 0.01 eV (0.5%), a wider cell (where the site was the same) by 0.01 eV (0.6%), and more held layers by 0.07 eV (3.3%), where the percentages are of those energies' mean size.", "method": "Plane-wave PAW DFT in our DFT code. rev-vdW-DF2 made the structures and vibrations, from starts that learned potentials proposed, and r²SCAN+rVV10, optB88-vdW and RPBE are single points on those structures. optB88-vdW is close kin to rev-vdW-DF2, so their agreement shows little. RPBE has no dispersion, so it binds large fragments too weakly, to the slab and to each other. A star marks what is adsorbed. Energies are electronic, with no zero-point energy unless they say so. PET-MAD ran with D3 dispersion. The slab is Ru64, with its lowest 32 atoms held, in a cell of 1.02 nm² by 22.5 Å, with a dipole correction. Its k-mesh is 2×2 shifted for structures and 3×3 shifted for energies, which are extrapolated from a Gaussian smearing of 0.2 eV. Each energy had a search for lower electronic states. rev-vdW-DF2's also tested for a magnet, and the other methods have spin only where it found one. In a bond or a structure the slab's atoms are marked (s) and the layer's (l), and z is from the slab's highest atom under the layer alone. Atoms count as bonded within 1.22 times the sum of their covalent radii plus 0.1 Å, and hollows of different stacking aren't told apart. Wavenumbers are with the slab held still, so by the reduced mass the stretch of a bond to one of its atoms is too low, by up to about half where that atom is much the lighter. The layer is held still too, so the stretch of a heavy atom's bond to one of its light atoms can be several times too low. The layer's copies are spectators, and whatever the equation names is added to them. Every structure has that same count, which stay whole on the slab but are arranged anew, and its energy is taken against the layer alone, as its own search arranged it, which needn't be the lowest way. What is added can squeeze the spectators into the rest of a small cell, which can cost more than on a wide face at this coverage. Only a metal atom that is added, bare or in a complex, may bond to spectators, and not if one of its ligands is their like. Any other bond to one counts as another species, and so as another step. Whether such a layer would form, or last at a process's temperature, isn't tested here. Each reactant and product is at its lowest found, in a cell of its own with the whole layer.", "the_layer_alone_in_rev-vdW-DF2": {"copies_by_their_bonds": {"O to 3 Ru": 10}}, "search": "The learned potential PET-MAD began 18 scans and 40 guesses with the bonds half made, tried tops in 112 further arrangements of the spectators, and refined the lowest. DFT tried 3 of its lowest paths, and a lower one may exist. Moves between sites, of the spectators too, are taken to be faster than the step.", "known_errors": ["Against 15 barriers of small molecules on Ru, Rh, Ir and NiAl, derived from measurements (three are those of functionals that match molecular beams, one of them RPBE), the mean absolute error was 0.41 eV (46% of the mean size) in rev-vdW-DF2, 0.50 (55%) in r²SCAN+rVV10, 0.35 (39%) in optB88-vdW and 0.16 (18%) in RPBE. On average rev-vdW-DF2 put the 7 from the gas 0.56 eV (77%) too low, the 5 splittings on the surface 0.29 eV (31%) too low and the 3 recombinations 0.28 eV (22%) too high. In rev-vdW-DF2, 29 differences between them of over 0.2 eV (0.87 on average) were 58% off, and 86% had the right sign. So rev-vdW-DF2 missed our pass mark (0.2 eV and 25%, with differences under 50% off and 85% right in sign). RPBE met it. Trends between faces are barely tested. No measured case had a halogen, a precursor or a large ligand, or was on Mo or a silicide.", "That check is of clean faces. Among spectators only two values were checked, water's binding among O on Ru and CO's barrier to burning among O on Rh (with 0.44 of a layer, against the measured 0.5), and the mean absolute error was 0.18 eV (20% of the mean size) in rev-vdW-DF2, 0.33 (37%) in r²SCAN+rVV10, 0.18 (21%) in optB88-vdW and 0.27 (30%) in RPBE. These are too few for a pass.", "A lower arrangement may exist. A fragment that is no step's reactant has seldom had such a start.", "Of 161 random states and tops on covered faces, a search twice as long from another seed found one lower by over 0.1 eV for 29 (18%), by 1.12 eV at most, and only a higher one for 25. It found one for 1 of the 2 that had none.", "In 14 random cases with no spin in the narrower cells, VASP's r²SCAN+rVV10 gave the saddles' heights over their two ends within 0.008 eV of this program's on average (1.0% of their mean size), and 0.04 eV at worst."], "outcome": "The top is a saddle that was converged on DFT's forces, with a negative curvature along its mode. DFT relaxations from its two sides gave the structures before and after it. Those could stop at 0.05 eV/Å, so either may be a shelf and no true minimum.", "top_above_the_reactants_eV": {"covered": {"rev-vdW-DF2": 1.65, "r²SCAN+rVV10": 1.73, "optB88-vdW": 1.68, "RPBE": 1.69, "range": "0.08 eV, 5% of their mean size (0.08 eV without RPBE)"}, "clean": {"rev-vdW-DF2": 1.15, "r²SCAN+rVV10": 1.23, "optB88-vdW": 1.19, "RPBE": 1.3}}, "top_above_the_products_eV": {"covered": {"rev-vdW-DF2": 1.56, "r²SCAN+rVV10": 1.64, "optB88-vdW": 1.53, "RPBE": 1.57, "range": "0.11 eV, 7% of their mean size (0.11 eV without RPBE)"}, "clean": {"rev-vdW-DF2": 2.12, "r²SCAN+rVV10": 2.28, "optB88-vdW": 2.11, "RPBE": 2.04}}, "reaction_energy_eV": {"covered": {"rev-vdW-DF2": 0.09, "r²SCAN+rVV10": 0.09, "optB88-vdW": 0.14, "RPBE": 0.12, "range": "0.05 eV, 45% of their mean size (0.05 eV without RPBE)", "signs": "agree"}, "clean": {"rev-vdW-DF2": -0.97, "r²SCAN+rVV10": -1.05, "optB88-vdW": -0.92, "RPBE": -0.73}}, "rise_of_the_top_from_the_clean_face_eV": {"rev-vdW-DF2": 1.08, "r²SCAN+rVV10": 1.05, "optB88-vdW": 1.11, "RPBE": 1.23, "range": "0.18 eV, 16% of their mean size (0.06 eV without RPBE)", "signs": "agree"}, "rates": {"about": "By transition-state theory, at kT/h over the highest in free energy of the top and the two sides, with no tunnelling, diffusion or count of equivalent paths. Where two fragments meet, a constant is per site, and is to be multiplied by both coverages. The adsorbate's atoms vibrate harmonically on a rigid slab, with imaginary modes and those under 50 cm⁻¹ raised to that, which understates the entropy of what is loosely bound. They leave out the layer's own vibrations and the entropy of its arrangements.", "°C": [200, 300, 400], "forward": {"rev-vdW-DF2_zero_point_change_to_the_top_eV": -0.05, "rev-vdW-DF2_prefactor_over_the_top_at_300_°C_per_s": "6.2e+12", "log10_rate_constant_per_s": {"rev-vdW-DF2": [-4.3, -1.3, 0.8], "r²SCAN+rVV10": [-5.1, -2.0, 0.3], "optB88-vdW": [-4.6, -1.5, 0.7], "RPBE": [-4.8, -1.7, 0.5], "range": [0.8, 0.7, 0.5], "range_without_RPBE": [0.8, 0.7, 0.5]}}, "backward": {"rev-vdW-DF2_zero_point_change_to_the_top_eV": -0.02, "rev-vdW-DF2_prefactor_over_the_top_at_300_°C_per_s": "8.5e+12", "log10_rate_constant_per_s": {"rev-vdW-DF2": [-3.6, -0.7, 1.4], "r²SCAN+rVV10": [-4.3, -1.3, 0.8], "optB88-vdW": [-3.2, -0.4, 1.6], "RPBE": [-3.7, -0.7, 1.3], "range": [1.1, 0.9, 0.8], "range_without_RPBE": [1.1, 0.9, 0.8]}}}, "in_rev-vdW-DF2": {"apart": {"CFO*": "O to 1 Ru; C to 3 Ru", "CF*": "C to 3 Ru", "O*": "O to 3 Ru"}, "along_the_path": {"before": {"eV_against_the_top_on_the_structures_mesh": -1.19, "parting_O1–C2_Å": 1.27, "bonded": "O to 1 Ru; C to 2 Ru"}, "top": {"eV_against_the_top_on_the_structures_mesh": 0.0, "parting_O1–C2_Å": 1.87, "bonded": "O to 2 Ru; C to 2 Ru"}, "after": {"eV_against_the_top_on_the_structures_mesh": -1.53, "parting_O1–C2_Å": 2.92, "bonded": "O to 3 Ru; C to 3 Ru"}}, "at_the_top": {"bonds_to_the_slab_Å": {"O1–Ru(s)": [2.0, 2.05], "C2–Ru(s)": [1.94, 2.02]}, "own_bonds_Å": {"C2–F3": 1.29}, "bader_charge_e": -0.8, "bader_charges_e": {"O1": -0.73, "C2": 0.54, "F3": -0.61}, "work_function_eV": {"the_layer_alone": 6.38, "with_it": 6.32}, "wavenumbers_cm-1": "548i 108 170 302 381 427 540 610 1271", "to_the_nearest_spectators_Å": ["O1–O(l) 2.84", "C2–O(l) 2.85", "C2–O(l) 2.91"], "structure_Å": "O1 0.00 0.00 1.50; C2 1.87 -0.04 1.47; F3 2.15 0.14 2.72; Ru(s) 0.98 1.15 0.11; Ru(s) -0.39 -1.19 -0.06; Ru(s) 2.34 -1.22 0.01; O(l) -0.35 -2.80 1.14; O(l) 2.31 -2.84 1.19; O(l) 0.97 2.73 1.36"}}, "doubts": ["Some of these results are doubtful; see the notes after them."], "notes_on_the_results": {"doubts": ["In rev-vdW-DF2 1 of 4 starts of CFO* on the clean face didn't stay as they were. The lowest of those became CO* + F*, 0.87 eV below the given state, which may be short-lived."]}, "run_times": ["a search for a fragment's layers with the learned potential PET-MAD (82 atoms): 707 s on 16 vCPUs (AMD EPYC).", "anneals by molecular dynamics, and relaxations with a learned potential, and not DFT (74 atoms): 107 s on one shared H100.", "relaxations with a learned potential, and not DFT (74 atoms): 1 s on one shared H100.", "rev-vdW-DF2 relaxation of a slab in our DFT code, 5 runs (74 atoms): 36 to 96 s each on 16 vCPUs (AMD EPYC, Intel Xeon).", "rev-vdW-DF2 single point on a slab in our DFT code, with a search for lower electronic states, 3 runs (74 to 77 atoms): 18 to 263 s each on 16 vCPUs (AMD EPYC).", "a search for a fragment's poses with the learned potential PET-MAD (67 atoms): 444 s on 16 vCPUs (AMD EPYC).", "a search for a step's saddles with the learned potential PET-MAD, 2 runs (67 to 77 atoms): 677 to 719 s each on 16 vCPUs (AMD EPYC).", "a search for a fragment's poses among spectators with the learned potential PET-MAD (77 atoms): 297 s on 16 vCPUs (AMD EPYC).", "rev-vdW-DF2 search for a saddle and its ends in our DFT code, with the learned potential PET-MAD choosing the steps (77 atoms): 1,018 s on 16 vCPUs (Intel Xeon).", "r²SCAN+rVV10 single point on a slab in our DFT code, with a search for lower electronic states, 2 runs (74 to 77 atoms): 125 s each on 16 vCPUs (AMD EPYC).", "optB88-vdW single point on a slab in our DFT code, with a search for lower electronic states, 2 runs (74 to 77 atoms): 40 to 50 s each on 16 vCPUs (AMD EPYC).", "RPBE single point on a slab in our DFT code, with a search for lower electronic states, 2 runs (74 to 77 atoms): 33 to 41 s each on 16 vCPUs (AMD EPYC).", "rev-vdW-DF2 force constants of an adsorbate by finite differences in our DFT code (77 atoms): 906 s on 16 vCPUs (Intel Xeon)."]}